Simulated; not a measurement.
{"formula": "SrMnPtO6", "space_group": "P312", "property": "phonon spectrum", "method": {"name": "harmonic phonons by finite displacements in r²SCAN", "program": "The DFT code for the forces and phonopy 4.13 for the interpolation, with our own scripts for the force constants and sums", "known_error": "In our tests of r²SCAN on magnetic insulators, mostly with a U, the highest optical frequency at Γ, without any longitudinal shift, was typically 1% from the measured one and at worst 35% (17 crystals), and the entropy, which lacks the spins' part, up to 22% too low (4)."}, "notes": ["The force constants are from frozen waves at 4 distinct wavevectors, on a superlattice that is at least 10 Å across.", "The sums over the modes are given whether or not the crystal survives to each temperature, and leave out anharmonicity, thermal expansion and the spins' part.", "An instability between the calculated wavevectors could be missed, as could a weak one to a uniform strain.", "The Debye temperature is that of a Debye spectrum with the same mean frequency, and can lie far from the usual one, which rests on the sound waves.", "The dispersion's lines are in the reciprocal axes of the conventional cell, and run from Γ up to the wave that doubles the primitive cell. A point with * is interpolated, which is least sure for the lowest branches, and can make a real mode imaginary. Without the LO–TO splitting, its longitudinal modes may be too low at ζ = 0, and any interpolated point is less sure.", "The values leave out spin–orbit coupling.", "The remaining notes are on the crystal's structure and ground state.", "With spin–orbit coupling a gap in r²SCAN is usually too narrow, so it needn't be nearer the real one than the gap without.", "The magnetic orders were compared without spin–orbit coupling, which is strong on Pt, and can change which is lowest.", "r²SCAN can choose the wrong magnetic order, or give one to a crystal that really has none."], "caution": "Some of these results are doubtful; see the notes after them.", "values": {"has_imaginary_modes": false, "highest_frequency_cm-1": 673, "optical_frequencies_at_gamma_cm-1": [118, 118, 128, 210, 225, 225, 256, 304, 304, 304, 338, 338, 480, 480, 508, 508, 515, 543, 543, 598, 623, 623, 624, 673], "frequencies_at_zone_boundary_cm-1": {"L": [40, 76, 105, 118, 125, 143, 174, 211, 226, 260, 271, 274, 278, 357, 370, 465, 474, 518, 520, 532, 551, 582, 585, 602, 635, 639, 654], "M": [56, 78, 105, 105, 131, 132, 170, 216, 230, 267, 269, 278, 281, 352, 369, 470, 473, 505, 525, 527, 559, 561, 593, 594, 627, 646, 670], "A": [58, 58, 88, 105, 105, 151, 212, 212, 216, 261, 290, 312, 312, 339, 339, 485, 485, 512, 512, 527, 548, 548, 588, 613, 613, 646, 672]}, "dispersion_cm-1": {"(ζ, 0, 0)": {"ζ = 0": [0, 0, 0, 118, 118, 128, 210, 225, 225, 256, 304, 304, 304, 338, 338, 480, 480, 508, 508, 515, 543, 543, 598, 623, 623, 624, 673], "ζ = 1/4*": [33, 60, 101, 108, 123, 127, 177, 218, 227, 257, 279, 296, 306, 343, 354, 478, 481, 501, 518, 521, 546, 550, 599, 611, 625, 633, 672], "ζ = 1/2": [56, 78, 105, 105, 131, 132, 170, 216, 230, 267, 269, 278, 281, 352, 369, 470, 473, 505, 525, 527, 559, 561, 593, 594, 627, 646, 670]}, "(ζ, ζ, 0)": {"ζ = 0": [0, 0, 0, 118, 118, 128, 210, 225, 225, 256, 304, 304, 304, 338, 338, 480, 480, 508, 508, 515, 543, 543, 598, 623, 623, 624, 673], "ζ = 1/3*": [80, 86, 111, 112, 117, 133, 184, 191, 221, 268, 269, 287, 295, 337, 371, 447, 499, 503, 515, 541, 551, 562, 587, 589, 638, 651, 666], "ζ = 1/2": [56, 78, 105, 105, 131, 132, 170, 216, 230, 267, 269, 278, 281, 352, 369, 470, 473, 505, 525, 527, 559, 561, 593, 594, 627, 646, 670]}, "(0, 0, ζ)": {"ζ = 0": [0, 0, 0, 118, 118, 128, 210, 225, 225, 256, 304, 304, 304, 338, 338, 480, 480, 508, 508, 515, 543, 543, 598, 623, 623, 624, 673], "ζ = 1/4*": [37, 39, 64, 113, 113, 139, 213, 217, 219, 258, 298, 307, 310, 337, 340, 481, 485, 507, 512, 521, 545, 546, 591, 618, 619, 636, 673], "ζ = 1/2": [58, 58, 88, 105, 105, 151, 212, 212, 216, 261, 290, 312, 312, 339, 339, 485, 485, 512, 512, 527, 548, 548, 588, 613, 613, 646, 672]}}, "density_of_states": {"bin_width_cm-1": 40, "percent_of_modes": [0, 6, 10, 6, 4, 7, 8, 7, 5, 3, 0, 4, 9, 11, 6, 8, 6]}, "mean_frequency_cm-1": 362, "mean_frequency_by_element_cm-1": {"Sr": 118, "Mn": 311, "Pt": 194, "O": 440}, "debye_temperature_of_the_mean_frequency_K": 695, "widest_gap_cm-1": 65, "branch_groups": [{"branches": 9, "range_cm-1": [0, 232], "kinetic_energy_percent": {"O": 33, "Sr": 32, "Pt": 25}}, {"branches": 4, "range_cm-1": [256, 315], "kinetic_energy_percent": {"O": 73, "Mn": 19}}, {"branches": 2, "range_cm-1": [336, 379], "kinetic_energy_percent": {"O": 50, "Mn": 41}}, {"branches": 12, "range_cm-1": [444, 673], "kinetic_energy_percent": {"O": 93}}], "zero_point_energy_meV_per_atom": 67.4, "vibrational_free_energy_meV_per_atom": {"50 K": 67, "100 K": 65, "200 K": 56, "298 K": 39, "600 K": -48, "1000 K": -219}, "vibrational_entropy_J_per_K_mol_atoms": {"50 K": 1.7, "100 K": 5.4, "200 K": 13.1, "298 K": 19.8, "600 K": 34.7, "1000 K": 46.8}, "isochoric_heat_capacity_J_per_K_mol_atoms": {"50 K": 3.3, "100 K": 7.7, "200 K": 14.7, "298 K": 18.8, "600 K": 23.1, "1000 K": 24.2}, "isochoric_specific_heat_at_298_K_J_per_g_K": 0.391, "mean_on_site_force_constant_N_per_m": {"Sr": 81, "Mn": 378, "Pt": 733, "O": 210}, "rms_displacement_along_one_axis_at_298_K_Å": {"Sr": 0.092, "Mn": 0.074, "Pt": 0.068, "O": 0.094}, "rms_displacement_along_one_axis_at_0_K_Å": {"Sr": 0.043, "Mn": 0.038, "Pt": 0.028, "O": 0.057}, "rms_displacement_by_axis_at_298_K_Å": {"Sr": {"c": 0.079, "perpendicular to c": 0.099}, "Mn": {"c": 0.084, "perpendicular to c": 0.068}, "Pt": {"c": 0.078, "perpendicular to c": 0.063}, "O": {"c": 0.1, "perpendicular to c": 0.091}}}, "structure": {"cell": {"a": 5.086, "c": 5.348}, "sites": [["Sr", "1a", 0, 0, 0], ["Mn", "1d", "1/3", "2/3", 0.5], ["Pt", "1f", "2/3", "1/3", 0.5], ["O", "6l", 0.0113, 0.3863, 0.6979]], "relaxed_in": "r²SCAN", "starting_structure": "a calculated one from the Alexandria database"}, "ground_state": {"method": "r²SCAN", "program": "dft", "energy_above_hull_meV_per_atom": 73, "magnetic_order": "antiferromagnetic"}, "notes_on_the_results": {"notes": ["With so small a gap the electrons are smeared by 0.15 eV, as a metal's are, which can put some of them across it.", "The band gap in r²SCAN is too small for Born charges, so the LO–TO splitting is left out near Γ, and the top of each band of modes may be too low. So may the highest frequency, and any gap between the bands may be too wide or not be real.", "The zone's boundary is listed only where a wave doubles the cell. The softest mode there has 37% of its kinetic energy on Pt, 30% on Sr, 22% on O and 10% on Mn, and moves the atoms mostly perpendicular to c.", "The forces are those of its calculated antiferromagnetic order at 0 K.", "The remaining notes are on the crystal's structure and ground state.", "Against the structure on which the magnetic orders were first compared, the lowest one's relaxation strains the crystal by up to 1.9% and shifts atoms by up to 0.08 Å.", "Without a U, the gap in r²SCAN of a compound with moments on an open d shell can be several times too narrow."]}, "run_times": {"this_property": ["r²SCAN single point, 47 runs (spin-polarised): from 26 s (18 atoms, 324 k-points) to 2.1 min (36 atoms, 162 k-points) on 16 vCPUs, summing to 52 min.", "phonopy, phonon spectrum and thermal properties from given force constants (9 atoms): 2 s on 4 vCPUs (AMD EPYC).", "phonopy, phonon density of states from given force constants (9 atoms): 2 s on 4 vCPUs (AMD EPYC).", "phonopy, phonon dispersion from given force constants (9 atoms): 2 s on 4 vCPUs (AMD EPYC).", "Together these used 14 vCPU-hours."]}}